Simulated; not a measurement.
{"formula": "RbScGeTe3", "space_group": "P2_1/m", "property": "electric field gradients and quadrupole couplings", "method": {"name": "r²SCAN+rVV10", "program": "dft", "known_error": "In our tests on 74 crystals, 83 quadrupole couplings of various elements lay typically 10% from the measured ones, and within 25% four times in five, though small ones can be far off."}, "notes": ["The gradients are for atoms at rest. Vzz is the tensor's principal value of largest size. A coupling is the size of eQVzz/h, for the isotope's tabulated quadrupole moment Q (Stone, IAEA, INDC(NDS)-0833, 2021). A site's number counts its element's sites in the structure's order.", "Spin–orbit coupling is left out, which can move the gradients at and beside Te. In our tests it moved some heavy elements' by next to nothing, and Bi's in Bi₂Se₃ by over half.", "The remaining notes are on the crystal's structure and ground state.", "Without spin–orbit coupling, a narrow gap in r²SCAN+rVV10 of a compound of Sb, Te, Hg or Tl can be too wide as well as too narrow.", "With spin–orbit coupling a gap in r²SCAN+rVV10 is usually too narrow, so it needn't be nearer the real one than the gap without."], "values": {"sites": {"Rb": {"Vzz_1e21_V_per_m2": -2.69, "asymmetry": 0.17, "isotope": "87Rb", "quadrupole_coupling_size_MHz": 8.67, "highest_NQR_line_MHz": 4.36}, "Sc": {"Vzz_1e21_V_per_m2": -0.72, "asymmetry": 0.67, "Vzz_axis": "at 63° to its shortest bond (to Te)", "isotope": "45Sc", "quadrupole_coupling_size_MHz": 3.84, "highest_NQR_line_MHz": 0.783}, "Ge": {"Vzz_1e21_V_per_m2": -5.89, "asymmetry": 0.45, "isotope": "73Ge", "quadrupole_coupling_size_MHz": 27.9, "highest_NQR_line_MHz": 4.58}, "Te1": {"Vzz_1e21_V_per_m2": 37.5, "asymmetry": 0.03}, "Te2": {"Vzz_1e21_V_per_m2": 0.61, "asymmetry": 0.09}, "Te3": {"Vzz_1e21_V_per_m2": -28.9, "asymmetry": 0.61}}}, "structure": {"cell": {"a": 9.21, "b": 4.16, "c": 11.473, "beta": 111.98}, "sites": [["Rb", "2e", 0.2248, 0.25, 0.2762], ["Sc", "2e", 0.6287, 0.25, 0.1564], ["Ge", "2e", 0.1179, 0.25, 0.5509], ["Te", "2e", 0.1264, 0.25, 0.785], ["Te", "2e", 0.6081, 0.25, 0.8985], ["Te", "2e", 0.667, 0.25, 0.426]], "relaxed_in": "r²SCAN+rVV10", "starting_structure": "a calculated one from the Alexandria database"}, "ground_state": {"method": "r²SCAN+rVV10", "program": "dft", "energy_above_hull_meV_per_atom": 0, "magnetic_order": "none"}, "run_times": {"this_property": ["r²SCAN+rVV10 single point with electric field gradients (12 atoms, 120 k-points): 9 s on 16 vCPUs (AMD EPYC)."]}}